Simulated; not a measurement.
{"formula": "Rb3W2Cl9", "space_group": "P6_3/mmc", "property": "Raman spectrum", "method": {"name": "harmonic modes at Γ, from force constants by displacements in r²SCAN+U+rVV10", "program": "The DFT code, with our own scripts for the modes and their symmetries", "known_error": "In our tests on 11 magnets with a gap, ten of them with a U, half of 62 measured Raman lines were met within 1.2%, and nine in ten within 3.8%."}, "notes": ["Only a few kinds of bond are examined in naming a mode's motion, so it may also stretch others.", "At third order the DFT code takes a magnet only in a GGA without a U, whose gap is usually far too narrow, and the response may then be several times too large.", "The magnetic order has less symmetry than the atoms, and the modes are averaged over its domains, so any splitting that it causes is left out.", "Scattering by magnons is left out.", "The values leave out spin–orbit coupling.", "The remaining notes are on the crystal's structure and ground state.", "The magnetic orders were compared without spin–orbit coupling, which is strong on W, and can change which is lowest.", "r²SCAN+U+rVV10 can choose the wrong magnetic order, or give one to a crystal that really has none."], "caution": "The crystal's structure or ground state is in some doubt; see the notes after the results.", "values": {"lines_allowed_by_symmetry": 19, "strongest_line_cm-1": null, "strongest_line_percent_of_area": null, "strongest_line_efficiency_1e-9_per_cm_per_sr": null, "total_efficiency_1e-9_per_cm_per_sr": null, "lines": [{"frequency_cm-1": 25, "symmetry": "E2g", "kinetic_energy_and_motion": "W 47%, Cl 35%, Rb 18%; shifts W₂Cl₉ groups"}, {"frequency_cm-1": 39, "symmetry": "E1g", "kinetic_energy_and_motion": "Cl 64%, W 31%; turns W₂Cl₉ groups"}, {"frequency_cm-1": 57, "symmetry": "E1g", "kinetic_energy_and_motion": "Rb 94%"}, {"frequency_cm-1": 57, "symmetry": "E2g", "kinetic_energy_and_motion": "Rb 96%"}, {"frequency_cm-1": 64, "symmetry": "A1g", "kinetic_energy_and_motion": "Rb 94%"}, {"frequency_cm-1": 66, "symmetry": "E2g", "kinetic_energy_and_motion": "Rb 78%"}, {"frequency_cm-1": 82, "symmetry": "E2g", "kinetic_energy_and_motion": "Cl 92%; bends W₂Cl₉ groups"}, {"frequency_cm-1": 87, "symmetry": "A1g", "kinetic_energy_and_motion": "W 64%, Cl 30%; bends W₂Cl₉ groups"}, {"frequency_cm-1": 120, "symmetry": "E1g", "kinetic_energy_and_motion": "Cl 64%, W 35%; bends W₂Cl₉ groups"}, {"frequency_cm-1": 144, "symmetry": "E2g", "kinetic_energy_and_motion": "Cl 91%; bends W₂Cl₉ groups"}, {"frequency_cm-1": 146, "symmetry": "E1g", "kinetic_energy_and_motion": "Cl 88%; bends W₂Cl₉ groups"}, {"frequency_cm-1": 151, "symmetry": "E2g", "kinetic_energy_and_motion": "Cl 93%; bends W₂Cl₉ groups"}, {"frequency_cm-1": 162, "symmetry": "A1g", "kinetic_energy_and_motion": "Cl 88%; bends W₂Cl₉ groups"}, {"frequency_cm-1": 206, "symmetry": "E1g", "kinetic_energy_and_motion": "Cl 93%; stretches W–Cl antisymmetrically"}, {"frequency_cm-1": 266, "symmetry": "E2g", "kinetic_energy_and_motion": "Cl 92%; stretches W–Cl"}, {"frequency_cm-1": 287, "symmetry": "A1g", "kinetic_energy_and_motion": "Cl 91%; stretches W–Cl symmetrically"}, {"frequency_cm-1": 300, "symmetry": "E1g", "kinetic_energy_and_motion": "Cl 85%; stretches W–Cl antisymmetrically"}, {"frequency_cm-1": 303, "symmetry": "E2g", "kinetic_energy_and_motion": "Cl 81%, W 19%; stretches W–Cl antisymmetrically"}, {"frequency_cm-1": 337, "symmetry": "A1g", "kinetic_energy_and_motion": "Cl 89%; stretches W–Cl symmetrically"}], "optical_modes_by_where_symmetry_allows_them": {"Raman": "5A1g + 6E1g + 8E2g", "infrared": "5A2u + 7E1u", "neither Raman nor infrared": "A1u + 2A2g + 6B1g + 2B1u + B2g + 5B2u + 6E2u"}}, "structure": {"cell": {"a": 7.056, "c": 17.546}, "sites": [["Rb", "2b", 0, 0, 0.25], ["Rb", "4f", "1/3", "2/3", 0.0697], ["W", "4f", "1/3", "2/3", 0.6651], ["Cl", "6h", 0.4993, 0.9986, 0.25], ["Cl", "12k", 0.1698, 0.3396, 0.5888]], "relaxed_in": "r²SCAN+U+rVV10 (U = 3 eV on W)", "starting_structure": "a calculated one from the Materials Cloud three-dimensional crystals database, as copied in the data set Massive Atomic Diversity"}, "ground_state": {"method": "r²SCAN+U+rVV10", "program": "dft", "energy_above_hull_meV_per_atom": 0, "magnetic_order": "antiferromagnetic"}, "notes_on_the_results": {"notes": ["The run for the Raman lines' strengths gave no result.", "A separate calculation of its harmonic spectrum, by frozen waves, found no imaginary mode at its own wavevectors.", "The remaining notes are on the crystal's structure and ground state.", "The crystal's relaxation began in space group P6_3/m with 28 atoms in the primitive cell, and ended within 0.03 Å of the higher symmetry of space group P6_3/mmc.", "The lowest calculated mixture of competing phases rests on the fitted energy of W, with which that metal's compounds are usually off by 0.1 eV for each of its atoms, and seldom by over 0.3. Alloys and other metal-rich compounds of W are left out in r²SCAN+U+rVV10, and one of them might lower the mixture.", "A U works against bonds between atoms of Mo or W, and favours moments in their place. In this crystal, atoms of Mo or W have moments, and their polyhedra share edges or faces. Not all such neighbours really bond. But if these do, their moments, their couplings and the gap may be false, and a form with shorter bonds may be more stable.", "The ground state's band edges weren't searched for again with spin–orbit coupling, so its gap with that may be too wide.", "The gap in r²SCAN+U+rVV10 may be too narrow, but a U on Mo or W can also open a gap in a crystal that is really a metal."]}, "run_times": {"this_property": ["r²SCAN+U+rVV10 finite-difference Γ-point phonons with their ground state (56 atoms, 8 k-points, spin-polarised): 34 min on 16 vCPUs (Intel Xeon).", "PBEsol single point (56 atoms, 8 k-points, spin-polarised): 24 s on 16 vCPUs (Intel Xeon).", "PBEsol DFPT Raman tensors and χ⁽²⁾ with their ground state, stopped by an error (56 atoms, 16 k-points, spin-polarised): 26 min on 32 vCPUs (Intel Xeon).", "Together these used 23 vCPU-hours."]}}